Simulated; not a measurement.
{"formula": "CsTl4Cl5", "space_group": "Immm", "property": "effective masses", "method": {"name": "r²SCAN+rVV10 without spin–orbit coupling or phonons, as the bare bands' conductivity masses, averaged over each edge's carriers at 300 K", "program": "The DFT code and BoltzTraP2 26.3.1", "known_error": "Without spin–orbit coupling, masses in compounds of Tl, Pb, Bi, Po or At can be far off, and in our tests on two lead chalcogenides were about four times the measured ones or more."}, "notes": ["A carrier's mass is the harmonic mean over directions.", "The distance to the next band is the least at one k-point, among the states within 0.1 eV of the edge.", "Spin–orbit coupling on its heavy atoms can change the masses markedly.", "Coordinates of k are in the reciprocal axes of the conventional cell.", "The remaining notes are on the crystal's structure and ground state.", "Without spin–orbit coupling, the gap in r²SCAN+rVV10 of a halide of Tl or Pb is typically about 10% too narrow.", "With spin–orbit coupling a gap in r²SCAN+rVV10 is usually too narrow, so it needn't be nearer the real one than the gap without."], "values": {"electron_mass_mₑ": 0.55, "electron_masses_by_direction_mₑ": {"along b": 0.45, "along a": 0.47, "along c": 0.87}, "electron_density_of_states_mass_mₑ": 0.83, "effective_density_of_conduction_states_at_300_K_per_cm3": 1.9e+19, "conduction_bottom_at": "near k = (0, 0.43, 0.95)", "distance_to_the_next_conduction_band_eV": 0.18, "hole_mass_mₑ": 0.89, "hole_masses_by_direction_mₑ": {"along b": 0.58, "along a": 0.66, "along c": 7.4}, "hole_density_of_states_mass_mₑ": 1.5, "effective_density_of_valence_states_at_300_K_per_cm3": 4.5e+19, "valence_top_at": "zone-boundary point k = (0.5, 0.5, 0.5)", "distance_to_the_next_valence_band_eV": 0.23}, "structure": {"cell": {"a": 4.563, "b": 6.488, "c": 22.883}, "sites": [["Cs", "2a", 0, 0, 0], ["Tl", "4i", 0, 0, 0.2056], ["Tl", "4i", 0, 0, 0.3988], ["Cl", "2d", 0.5, 0, 0.5], ["Cl", "4j", 0.5, 0, 0.1114], ["Cl", "4j", 0.5, 0, 0.305]], "relaxed_in": "r²SCAN+rVV10", "starting_structure": "a calculated one from the Alexandria database"}, "ground_state": {"method": "r²SCAN+rVV10", "program": "dft", "energy_above_hull_meV_per_atom": 46, "magnetic_order": "none"}, "run_times": {"this_property": ["r²SCAN+rVV10 single point with band energies, 2 runs (10 atoms, 25 k-points): 6 s (bands at 1 k-point) and 12 s (bands at 40 k-points) on 4 vCPUs (AMD EPYC).", "r²SCAN+rVV10 single point with band energies, 5 runs (10 atoms, 25 k-points): from 3 s (bands at 48 k-points) to 47 s (bands at 320 k-points) on 16 vCPUs, summing to 1.8 min.", "BoltzTraP2, band interpolation and Boltzmann transport (10 atoms, 4 bands, 436 irreducible k-points): 9 s on 4 vCPUs (AMD EPYC).", "Together these used 31 vCPU-minutes."]}}